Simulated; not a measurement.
{"formula": "LaRhAuSn2", "space_group": "P4/nmm", "property": "Bader charges", "method": {"name": "r²SCAN, with Bader's analysis of the density", "program": "our DFT code", "known_error": "In our tests on over 100 crystals, our DFT code's and VASP's mean charges of an element differed by 0.01 e in the median, and by about 0.3 e at most, in perchlorates, where our DFT code's match a calculation with all the electrons."}, "notes": ["A Bader charge is not an oxidation state: in a salt it's usually smaller, and in an alloy it also counts how the atoms share the space.", "Our own script averages the atoms' charges, and gives any maximum of the density on a bond between two like atoms of a non-metal or metalloid to those atoms.", "Electrons between the atoms, as in an electride, count as an atom's unless the density has a maximum there.", "The values leave out spin–orbit coupling."], "structure": {"origin_choice": 2, "cell": {"a": 4.643, "c": 10.687}, "sites": [["La", "2c", 0.25, 0.25, 0.2497], ["Rh", "2c", 0.25, 0.25, 0.6176], ["Au", "2a", 0.75, 0.25, 0], ["Sn", "2b", 0.75, 0.25, 0.5], ["Sn", "2c", 0.25, 0.25, 0.8561]], "relaxed_in": "r²SCAN", "starting_structure": "a calculated one from the Open Quantum Materials Database"}, "values": {"mean_charges_e": {"La": 1.6, "Rh": -1.16, "Au": -0.88, "Sn": 0.22}, "mean_basin_volumes_Å3": {"La": 23.4, "Rh": 23.2, "Au": 25.0, "Sn": 21.8}}, "ground_state": {"method": "r²SCAN", "program": "our DFT code", "energy_above_hull_meV_per_atom": 0, "magnetic_order": "none"}, "run_times": {"this_property": ["Our DFT code, r²SCAN single point with Bader charges (10 atoms, 384 k-points): 29 s on 4 vCPUs (AMD EPYC)."]}}